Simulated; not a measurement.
{"formula": "CsRb2Tl3F6", "space_group": "C2/m", "property": "effective masses", "method": {"name": "r²SCAN without spin–orbit coupling or phonons, as the bare bands' conductivity masses, averaged over each edge's carriers at 300 K", "program": "The DFT code and BoltzTraP2 26.3.1", "known_error": "We have no test on bands as narrow as its holes', whose masses depend strongly on the functional, and whose real carriers often hop as small polarons, while in our tests the electrons' masses of 12 semiconductors were 8% off HSE06's."}, "notes": ["A carrier's mass is the harmonic mean over directions.", "The distance to the next band is the least at one k-point, among the states within 0.1 eV of the edge.", "Spin–orbit coupling on its heavy atoms can change the masses markedly.", "Values are capped at 50 mₑ. A heavier mass is only rough, and the interpolation's noise can make it far too light.", "Coordinates of k are in the reciprocal axes of the conventional cell.", "The remaining notes are on the crystal's structure and ground state.", "Without spin–orbit coupling, the gap in r²SCAN of a halide of Tl or Pb is typically about 10% too narrow.", "With spin–orbit coupling a gap in r²SCAN is usually too narrow, so it needn't be nearer the real one than the gap without."], "values": {"electron_mass_mₑ": 0.5, "electron_masses_by_direction_mₑ": {"at 16° from [10−1]": 0.4, "along b": 0.54, "at 26° from [101]": 0.58}, "electron_density_of_states_mass_mₑ": 0.5, "effective_density_of_conduction_states_at_300_K_per_cm3": 8.9e+18, "conduction_bottom_at": "zone-boundary point k = (1, 0, −0.5)", "distance_to_the_next_conduction_band_eV": 0.48, "hole_mass_mₑ": 4.6, "hole_masses_by_direction_mₑ": {"along b": 2.2, "at 2° from c": 5.5, "at 2° from the normal to the bc plane": "over 50"}, "hole_density_of_states_mass_mₑ": 5.8, "effective_density_of_valence_states_at_300_K_per_cm3": 3.5e+20, "valence_top_at": "zone-boundary point k = (0.5, 0.5, −0.5)", "distance_to_the_next_valence_band_eV": 0.2}, "structure": {"cell": {"a": 17.598, "b": 3.985, "c": 8.035, "beta": 103.01}, "sites": [["Cs", "2a", 0, 0, 0], ["Rb", "4i", 0.332, 0, 0.6539], ["Tl", "2c", 0, 0, 0.5], ["Tl", "4i", 0.3294, 0, 0.1661], ["F", "4i", 0.1701, 0, 0.6001], ["F", "4i", 0.1806, 0, 0.1083], ["F", "4i", 0.4913, 0, 0.7302]], "relaxed_in": "r²SCAN", "starting_structure": "a calculated one from the Alexandria database"}, "ground_state": {"method": "r²SCAN", "program": "dft", "energy_above_hull_meV_per_atom": 34, "magnetic_order": "none"}, "notes_on_the_results": {"notes": ["Holes, whose edge lies at the zone-boundary point k = (0.5, 0.5, −0.5): 2.16 mₑ along b, 5.49 at 2° from c and 110 at 2° from the normal to the bc plane, with a harmonic mean of 4.59. Their density-of-states mass, with all bands and valleys, is 5.84 mₑ. At the edge's own wavevector, the next band lies 0.27 eV lower. Among the states within 0.1 eV of the edge, that vertical distance falls to about 0.20 eV."]}, "run_times": {"this_property": ["r²SCAN single point with band energies, 5 runs (12 atoms, 36 k-points): from 7 s (bands at 60 k-points) to 25 s (bands at 320 k-points) on 16 vCPUs (Intel Xeon), summing to 79 s.", "r²SCAN single point with band energies, 2 runs (12 atoms, 36 k-points): 10 s (bands at 1 k-point) and 21 s (bands at 47 k-points) on 4 vCPUs (Intel Xeon).", "BoltzTraP2, band interpolation and Boltzmann transport (12 atoms, 5 bands, 619 irreducible k-points): 21 s on 4 vCPUs (AMD EPYC).", "Together these used 25 vCPU-minutes."]}}